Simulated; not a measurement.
{"formula": "K2ZrGe2O7", "space_group": "C2/c", "property": "point defect", "of": {"defect": "Dy on K's site"}, "method": {"name": "r²SCAN supercell at one k-point, searched from several starting structures in PBEsol, corrected for its size, and set against HSE06's band edges, with the 4f electrons of Dy held in the core, as many as Dy³⁺ has", "program": "VASP 6.6.1, with our DFT code for the band edges and the permittivity, and pydefect 0.10.1 for the correction", "known_error": "This sort of defect wasn't checked systematically, but donors' levels deeper than 0.1 eV were 0.4 eV from measured ones on average, and anion vacancies' 0.6 eV; any level at which the 4f shell of Dy gains or loses an electron is missing, and so is any charge that needs one; formation energies were 0.5 eV off for Schottky and Frenkel pairs, nearly all in halides, and a like calculation of neutral oxygen vacancies was 0.8 eV off."}, "notes": ["Charges from +2 to 0 were calculated, in a supercell of 72 atoms whose images lie 9.7 Å apart. There, at one mean-value k-point, away from Γ, VASP relaxed twelve defect structures with PBEsol, and then, with r²SCAN, the best at each charge that the defect held. A relaxation stops, often at its first step in the second functional, once it is predicted to gain under 4 meV more in the first or 8 meV in the second, and that gain is counted. One that runs out of steps may have up to 50 meV left. The size correction (after Kumagai and Oba) uses a static permittivity of 10.4 to 13.9 by axis.", "The remaining notes are on the crystal's structure and ground state.", "The gap in r²SCAN is typically 20 to 30% too narrow, by our tests."], "caution": "Some of these results are doubtful; see the notes after them.", "structure": {"cell": {"a": 9.992, "b": 5.56, "c": 12.964, "beta": 105.21}, "sites": [["K", "8f", 0.1502, 0.2088, 0.6795], ["Zr", "4c", 0.25, 0.25, 0], ["Ge", "8f", 0.0363, 0.2811, 0.3781], ["O", "4e", 0, 0.1391, 0.25], ["O", "8f", 0.1221, 0.4488, 0.8716], ["O", "8f", 0.1268, 0.3404, 0.1022], ["O", "8f", 0.1319, 0.0599, 0.4587]], "relaxed_in": "r²SCAN", "starting_structure": "a measured one from the Crystallography Open Database"}, "values": {"host_band_gap_eV": 5.94, "stable_charges": [2, 0], "further_charges_may_be_stable": true, "transition_levels": [{"charges": "+2/0", "above_valence_band_eV": 3.85, "below_conduction_band_eV": 2.09}], "formation_energy_with_fermi_level_at_valence_band_top_eV": {"+2": -4.8, "+1": -0.48, "0": 2.91}, "formation_energy_with_fermi_level_in_mid_gap_eV": 1.14, "growth_for_these_energies": {"favours_the_defect": "most", "chemical_potentials_from_elements_at_0_K_eV": {"Dy": -5.58, "K": -1.64}, "in_equilibrium_with": ["elemental Ge", "solid ZrO₂ from the Materials Project", "solid Dy₂Ge₂O₇ from the Materials Project", "solid Dy₄Zr₃O₁₂ (structure by analogy)"]}, "capture_of_a_carrier": {"charge_before": 0, "captures": "hole", "zero_phonon_line_eV": 3.39, "relaxation_energy_eV": 1.49, "mean_phonon_energy_meV": 53, "huang_rhys_factor": 28.0, "classical_barrier_to_nonradiative_capture_eV": 0.6, "emission_peak_if_radiative_eV": 1.9, "emission_width_at_300_K_eV": 0.76}}, "ground_state": {"method": "r²SCAN", "program": "our DFT code", "energy_above_hull_meV_per_atom": 0, "magnetic_order": "none"}, "notes_on_the_results": {"notes": ["Aligned by the mean electrostatic potential, HSE06's valence-band top lies 0.79 eV below r²SCAN's, and its conduction-band bottom 0.32 eV above r²SCAN's, whose gap is 4.83 eV with the supercell's settings. Unless it is said below, a deep level stays put while those edges move, so its depth changes by that edge's shift.", "The level (+2/0) takes more than one electron at once (negative U), and there the charge +1 lies 0.46 eV higher.", "At a charge of +2, it has 8 O at 2.25 to 3.08 Å and 1 Ge at 2.99 Å, where K had 9 O at 2.69 to 3.28 Å and 1 Ge at 3.27 Å (of which 1 O is now 3.64 Å away), and lies 0.7 Å off the site. At a charge of 0, it has 7 O at 2.07 to 2.78 Å and 1 Ge at 3.04 Å, where K had 9 O at 2.69 to 3.28 Å and 1 Ge at 3.27 Å (of which 2 O are now 3.15 to 3.39 Å away), and lies 0.5 Å off the site, and one O atom has moved 1.3 Å off its site.", "At a charge of 0 the defect can capture a hole from the valence-band top, which frees 3.39 eV. The atoms then move, by 4.3 amu^½ Å in mass-weighted distance, and give 1.49 eV to phonons, so the emission peaks at 1.90 eV. Of that relaxation, 0.33 eV is the correction for the cell's size, mostly for the ions' polarisation beyond it. The motion and its forces are only those within the cell. By the forces that set off that motion, the phonons' mean energy is 53 meV, and so the Huang–Rhys factor is 28. That makes the band 0.66 eV wide at half its height in the cold, and 0.76 eV at 300 K. The two states' parabolas cross 0.60 eV up, which is the classical barrier to capture without light. Any error in HSE06's gap passes into these energies. This capture is at the level (+1/0), 3.39 eV above the valence-band top and 2.55 eV below the conduction-band bottom. That isn't among the levels above, since the state at a charge of +1 misses being stable by 0.46 eV where it comes nearest. In that state, with one unpaired electron and 75% of the atoms' spin on one Ge and two O, it has 7 O at 2.21 to 2.68 Å and 1 Ge at 2.96 Å, where K had 9 O at 2.69 to 3.28 Å and 1 Ge at 3.27 Å (of which 2 O are now 3.18 to 3.56 Å away), and lies 0.6 Å off the site. Stiff modes rule the phonons' mean energy, so the Huang–Rhys factor is a lower bound. This isn't the light of a transition within Dy's own d or f shells, which wasn't calculated. The hole is taken from its band's edge, though by this method it first traps itself in this crystal, by 1.11 eV, which would lower the zero-phonon line by as much. In our tests in GaN, this method's emission peaks were 0.15 to 0.9 eV too low.", "The 4f electrons of Dy are held in the core, so any band edge, level or trapping that they would bring is left out. No run was made at a negative charge, since the search stops where PBEsol shows no level of the defect's own for more electrons, so such a state isn't ruled out.", "O₂ is taken as no richer than at 1000 K and 1 bar, and all else is at 0 K. With the Fermi level less than 2.40 eV above the valence-band top its energy is below zero, so it would form until it had pushed the Fermi level back.", "Only the nearest neighbours are listed, so longer bonds may be left out. HSE06 often makes so wide a gap too narrow, by a few tenths of an eV or, in the widest, by over 2 eV, so levels may lie further from one edge or both than is given, and one just inside the true gap may be missed. The edges' error also passes into the formation energies of charged states, and of those with a shallow or localised carrier."]}, "run_times": {"this_property": ["Our DFT code, r²SCAN single point (24 atoms, 32 k-points): 12 s on 4 vCPUs (AMD EPYC).", "Our DFT code, HSE06 single point with band energies (24 atoms, 15 k-points, bands at 2 k-points): 73 s on 16 vCPUs (Intel Xeon).", "Our DFT code, r²SCAN single point with band energies (24 atoms, 54 k-points, bands at 4 k-points): 30 s on 4 vCPUs (Intel Xeon).", "Our DFT code, r²SCAN DFPT Γ-point phonons, permittivity and Born charges with their ground state (24 atoms, 32 k-points, further k-points of its own for the field's response): 41 s on 16 vCPUs (AMD EPYC).", "pydefect, finite-size charge corrections, 11 runs: 2 to 4 s each on 4 vCPUs, summing to 31 s.", "Its runs, timed or not, include those on the perfect crystal, and any on an element, but not those behind its hull of competing phases."]}}